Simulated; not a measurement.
{"formula": "Cu3TaSe4", "space_group": "P-43m", "property": "dielectric response", "method": {"name": "r²SCAN perturbation theory, at 0 K", "program": "dft"}, "notes": ["Our six compounds of Cu had electronic permittivities 15 to 38% too high.", "The indices and the reflectance, at normal incidence, hold well below the gap and above the vibrations, and the polarisability is by Clausius and Mossotti's relation.", "Tensors have x along a and y in the plane of a and b, and a Born tensor is that of the atom at its site's listed position, with a row for each direction of the field.", "The listed frequencies are harmonic, at Γ and transverse, with each degenerate set given once. Stability away from Γ wasn't calculated.", "The static permittivity is for a cell that keeps its shape, so it leaves out any part from a piezoelectric strain.", "The values leave out spin–orbit coupling.", "The remaining notes are on the crystal's structure and ground state.", "r²SCAN puts Cu's and Ag's filled d levels too high, so such a compound's gap is typically 0.6 to 1.1 eV too narrow, and can close."], "caution": "Some of these results are doubtful; see the notes after them.", "values": {"static_permittivity": 6.82, "electronic_permittivity": 6.56, "ionic_permittivity": 0.26, "refractive_index": 2.56, "principal_refractive_indices": [2.562, 2.562, 2.562], "birefringence": 0.0, "reflectance_below_the_gap": 0.192, "electronic_polarisability_Å3_per_formula_unit": 28.3, "static_permittivity_tensor": [[6.82, 0, 0], [0, 6.82, 0], [0, 0, 6.82]], "electronic_permittivity_tensor": [[6.56, 0, 0], [0, 6.56, 0], [0, 0, 6.56]], "born_charges_e": [{"site": "Cu", "mean": 0.31, "tensor": [[0.16, 0, 0], [0, 0.39, 0], [0, 0, 0.39]]}, {"site": "Ta", "mean": 1.75}, {"site": "Se", "mean": -0.67, "tensor": [[-0.67, -0.44, -0.44], [-0.44, -0.67, -0.44], [-0.44, -0.44, -0.67]]}], "infrared_active_frequencies_cm-1": [119, 139, 185, 280], "permittivity_that_each_adds": [0.01, 0.01, 0.03, 0.2], "other_optical_frequencies_cm-1": [75, 170, 171, 248], "highest_polar_longitudinal_frequency_cm-1": 284}, "structure": {"cell": {"a": 5.669}, "sites": [["Cu", "3c", 0, 0.5, 0.5], ["Ta", "1b", 0.5, 0.5, 0.5], ["Se", "4e", 0.2513, 0.2513, 0.2513]], "relaxed_in": "r²SCAN", "starting_structure": "a calculated one from the Materials Project"}, "ground_state": {"method": "r²SCAN", "program": "dft", "energy_above_hull_meV_per_atom": 0, "magnetic_order": "none"}, "notes_on_the_results": {"notes": ["The k-mesh may be coarse for the vibrations. It wasn't refined further, since a small error in their forces would change the static permittivity by under 4%.", "Of the 0.26 that the ions add to the mean permittivity, 0.20 comes from the vibration at 280 cm⁻¹ (kinetic energy 59% Se and 34% Ta) and 0.03 from that at 185 cm⁻¹ (56% Cu and 44% Se). The polar vibrations' mean frequency, weighted by what each adds and taken over inverse squares, is 243 cm⁻¹. That leaves out those under 139 cm⁻¹, which together add only 0.01.", "The lowest optical vibration's kinetic energy is 61% Cu and 39% Se, and the highest one's 59% Se and 34% Ta."], "on_the_method": {"known_error": "In our tests against measurements, in r²SCAN, electronic permittivities over 5, in transition metals' compounds, were typically 16% too high (12 crystals), and static ones under 20 in those compounds were 13% off (10, mostly measured at room temperature)."}}, "run_times": {"this_property": ["r²SCAN DFPT Γ-point phonons, permittivity and Born charges with their ground state (8 atoms, 5×5×5 k-mesh, further k-points of its own for the field's response): 26 s on 16 vCPUs (AMD EPYC)."]}}